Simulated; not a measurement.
{"formula": "TlAlBr4", "space_group": "P2/c", "property": "band gap", "method": {"name": "HSE06, without phonons or spin–orbit coupling, but for the values that name the coupling", "program": "dft", "known_error": "In our tests on ten halides of Tl or Pb, HSE06 without spin–orbit coupling missed the measured gap by 0.3 eV on average, either way."}, "notes": ["The change that spin–orbit coupling makes to the gap is from HSE06 made self-consistent with it.", "In our tests on five halides of Tl or Pb, HSE06's gap with the coupling was 0.4 to 1.0 eV narrower than the measured one."], "structure": {"cell": {"a": 8.583, "b": 7.377, "c": 13.104, "beta": 106.31}, "sites": [["Tl", "2e", 0, 0.1061, 0.25], ["Tl", "2f", 0.5, 0.6372, 0.25], ["Al", "4g", 0.2885, 0.2162, 0.0468], ["Br", "4g", 0.1545, 0.4264, 0.123], ["Br", "4g", 0.2019, 0.2554, 0.864], ["Br", "4g", 0.2168, 0.0704, 0.5892], ["Br", "4g", 0.436, 0.2654, 0.3933]], "relaxed_in": "r²SCAN+rVV10", "starting_structure": "a calculated one from the Materials Project"}, "values": {"band_gap_eV": 4.96, "gap_type": "direct", "valence_top_at": "Γ", "conduction_bottom_at": "Γ", "least_direct_gap_eV": 4.96, "band_gap_with_spin_orbit_eV": 4.62, "least_direct_gap_with_spin_orbit_eV": 4.62}, "ground_state": {"method": "r²SCAN+rVV10", "program": "dft", "energy_above_hull_meV_per_atom": 0, "band_gap_eV": 4.41, "band_gap_with_spin_orbit_eV": 4.04, "magnetic_order": "none"}, "run_times": {"this_property": ["HSE06 single point with band energies, 2 runs (24 atoms): 19 s (9 k-points, bands at 1 k-point) and 30 s (8 k-points, bands at 5 k-points) on 32 vCPUs (AMD EPYC).", "HSE06+SOC single point with band energies (24 atoms, 9 k-points, bands at 1 k-point): 2.2 min on 32 vCPUs (AMD EPYC).", "Together these used 97 vCPU-minutes."]}}